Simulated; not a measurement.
{"formula": "K2MoOCl5", "space_group": "I4mm", "property": "refractive index and optical absorption", "method": {"name": "r²SCAN+U+rVV10 by independent particles, moved to HSE06's gap, without excitons, local fields, phonons or spin–orbit coupling", "program": "dft", "known_error": "We have no test on magnets, and in our tests on 54 other crystals with direct gaps over 1.2 eV, it missed the refractive index measured below the gap by 3% on average."}, "notes": ["In a magnet one shift for all transitions is crude, and those within an ion's own shell, which colour many such crystals, are missing.", "The onsets share the error of HSE06's gap. In our one test on a magnet of a 4d or 5d metal HSE06's gap was about 2 eV wider than the measured one, and in 44 magnetic insulators of 3d metals it missed by 0.7 eV on average.", "The remaining notes are on the crystal's structure and ground state.", "r²SCAN+U+rVV10 can choose the wrong magnetic order, or give one to a crystal that really has none.", "A U can give moments to a compound with one d electron that really has none, as it does the metal SrVO₃, and VO₂, whose ions really pair."], "caution": "Some of these results are doubtful; see the notes after them.", "structure": {"cell": {"a": 6.956, "c": 9.193}, "sites": [["K", "4b", 0, 0.5, 0], ["Mo", "2a", 0, 0, 0.2275], ["O", "2a", 0, 0, 0.0444], ["Cl", "2a", 0, 0, 0.5002], ["Cl", "8c", 0.2438, 0.2438, 0.2523]], "relaxed_in": "r²SCAN+U+rVV10 (U = 2.7 eV on Mo)", "starting_structure": "a calculated one from the Alexandria database"}, "values": {"refractive_index_at_long_wavelengths": 1.87, "electronic_permittivity": 3.5, "refractive_index_at_589_nm": 1.94, "refractive_index_at_589_nm_by_polarisation": {"across c": 1.92, "along c": 1.98}, "birefringence_at_long_wavelengths": 0.048, "birefringence_at_589_nm": 0.06, "abbe_number": 14, "onset_of_direct_absorption_at_1_per_μm_eV": 3.08, "onset_above_band_gap_eV": 0.08, "onset_of_direct_absorption_at_10_per_μm_eV": 3.39, "direct_absorption_at_589_nm_per_μm": 0, "efficiency_of_an_ideal_solar_cell_0.5_μm_thick_by_direct_absorption_percent": 3.6}, "ground_state": {"method": "r²SCAN+U+rVV10", "program": "dft", "energy_above_hull_meV_per_atom": 22, "magnetic_order": "antiferromagnetic"}, "notes_on_the_results": {"notes": ["Every transition is moved up by 0.54 eV, which makes the least direct gap 3.04 eV, as in HSE06. The band gap in HSE06 is 2.99 eV, and without phonons nothing is absorbed between the two.", "The transition across r²SCAN+U+rVV10's least direct gap is weak: its Kane energy 2|p|²/m is 0.12 eV, as a mean over polarisations (0.00 across c and 0.36 along c). That is summed over the 2 transitions within about 0.03 eV of the lowest. The first transition at that point whose mean Kane energy is 1 eV or more lies 1.65 eV higher.", "Some polarisation reaches 1 per μm at 3.04 eV, and at 3.28 eV all of them do, a spread of 0.24 eV. By axis, it is first reached at 3.25 eV across c and 3.04 eV along c.", "Up to 10 eV, the mean ε₂, smoothed by 0.1 eV, has 7 peaks, of which the lowest in energy and the most prominent are 1.1 at 3.5 eV, 2.6 at 4.9 eV, 2.4 at 6.1 eV and 4.0 at 7.4 eV.", "Sunlight (AM1.5G) offers 1.9 mA/cm² above the band gap of 2.99 eV, of which a film 500 nm thick on a mirror, with no reflection at its front, absorbs 1.4. With only the radiative loss of a perfect absorber with that gap, a film's efficiency would be 3.6%.", "The order of its spins splits polarisations that the given structure makes alike, so the spread of the onsets is unsure, and the birefringence may owe something to that order.", "The remaining notes are on the crystal's structure and ground state.", "The crystal lies 22 meV per atom above another structure of this formula, a measured one (COD 1542178) in space group Pnma.", "The gap in r²SCAN+U+rVV10 may be too narrow, but a U on Mo or W can also open a gap in a crystal that is really a metal."]}, "run_times": {"this_property": ["HSE06 single point with band energies (18 atoms, 3×3×3 k-mesh, bands at 5 k-points, spin-polarised): 58 s on 16 vCPUs (Intel Xeon).", "HSE06 single point with band energies (18 atoms, 3×3×3 k-mesh, bands at 5 k-points, spin-polarised): 64 s on 32 vCPUs (Intel Xeon).", "PBEsol+U single point, 2 runs (18 atoms, 8 k-points, spin-polarised): 9 to 15 s each on 4 vCPUs (Intel Xeon).", "PBEsol+U search for the lowest filling of the orbitals (18 atoms, 8 k-points, spin-polarised, light settings): 31 s on 4 vCPUs (Intel Xeon).", "r²SCAN+U+rVV10 single point with independent-particle optics (18 atoms, 96 k-points, 24-point k-mesh for the optics, 165 bands, k·p interpolation between the k-points, spin-polarised): 83 s on 16 vCPUs (Intel Xeon).", "r²SCAN+U+rVV10 single point with independent-particle optics (18 atoms, 96 k-points, 1 k-point for the optics, 42 empty bands, spin-polarised): 50 s on 16 vCPUs (Intel Xeon).", "Together these used 89 vCPU-minutes."]}}